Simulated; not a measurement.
{"formula": "C12H8CoN4O2", "space_group": "P2_1/c", "property": "band gap", "method": {"name": "HSE06, without phonons or spin–orbit coupling", "program": "dft", "known_error": "In our tests on 44 magnetic insulators of 3d metals, HSE06 missed the measured gap, mostly an edge of absorption, by 0.7 eV on average, and was usually too wide."}, "notes": ["Whether the gap is direct is judged in the zone of the magnetic cell, which is twice as large as the crystal's primitive cell and folds its bands.", "Excitations within a partly filled d shell can absorb light far below this gap.", "The remaining notes are on the crystal's structure and ground state.", "r²SCAN+rVV10 can choose the wrong magnetic order, or give one to a crystal that really has none."], "caution": "The crystal's structure or ground state is in some doubt; see the notes after the results.", "structure": {"cell": {"a": 4.901, "b": 10.47, "c": 10.762, "beta": 91.13}, "sites": [["Co", "2a", 0, 0, 0], ["C", "4e", 0.0942, 0.2407, 0.1554], ["C", "4e", 0.2255, 0.1748, 0.7353], ["C", "4e", 0.2568, 0.0684, 0.2652], ["C", "4e", 0.386, 0.2222, 0.8329], ["C", "4e", 0.4027, 0.1459, 0.347], ["C", "4e", 0.4551, 0.6347, 0.5855], ["O", "4e", 0.1998, 0.6561, 0.5714], ["N", "4e", 0.1078, 0.1135, 0.1691], ["N", "4e", 0.4132, 0.038, 0.9636], ["H", "4e", 0.0248, 0.7263, 0.9243], ["H", "4e", 0.2064, 0.0727, 0.7219], ["H", "4e", 0.261, 0.5346, 0.7755], ["H", "4e", 0.4725, 0.6045, 0.0791]], "relaxed_in": "r²SCAN+rVV10", "starting_structure": "a measured one from the Crystallography Open Database"}, "values": {"band_gap_eV": 2.97, "gap_type": "direct", "least_direct_gap_eV": 2.97}, "ground_state": {"method": "r²SCAN+rVV10", "program": "dft", "energy_above_hull_meV_per_atom": 242, "band_gap_eV": 1.38, "magnetic_order": "antiferromagnetic"}, "notes_on_the_results": {"notes": ["The remaining notes are on the crystal's structure and ground state.", "Its volume ends 5% smaller than in the measured structure from which it began."]}, "run_times": {"this_property": ["HSE06 single point with band energies (108 atoms, 6 k-points, bands at 6 k-points, spin-polarised): 3.7 min on 32 vCPUs (AMD EPYC)."]}}